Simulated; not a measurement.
{"formula": "Fe4Pt5Au", "space_group": "P4/mmm", "property": "magnetocrystalline anisotropy and orbital moments", "method": {"name": "r²SCAN with spin–orbit coupling, in the projected form, by second variation, summed by tetrahedra", "program": "dft", "known_error": "On 20 ferromagnetic metals in our tests, given their measured structures and orders, it had the measured easy direction for 16 and the anisotropy constant within a factor of two for 10, but another order can reverse its sign. r²SCAN has no unique form for spins that can tilt. On 60 random magnets with small cells, in the DFT code but with smearing, older PAW data and coarser k-meshes, the spin–orbit part in its multicollinear form, which we trust less, differed from the projected form's by a median of 21%, and had the other sign for 6. In the projected form, second variation came within 10% of self-consistent runs for 56 of the 58 of those that had both."}, "notes": ["The anisotropy field is 2K/M, the magnetic hardness is √(K/μ₀M²), and the bound on the energy product is for a coercivity as large as that field.", "With so heavy an element, second variation can be a third off a self-consistent result.", "The anisotropy is for 0 K, and includes the dipolar energy. We haven't tested the orbital moments against measurements.", "An element's sites are numbered as they come in the structure.", "The remaining notes are on the crystal's structure and ground state.", "r²SCAN puts the magnetic metals Cr, Fe and Co too low in energy beside many of their compounds, so one that has been made can seem unstable, most of all where that element is among its competing phases.", "r²SCAN can give a metal moments that are too large, or that the real one lacks, and can choose the wrong order."], "caution": "The crystal's structure or ground state is in some doubt; see the notes after the results.", "structure": {"cell": {"a": 2.754, "c": 19.035}, "sites": [["Fe", "2g", 0, 0, 0.097], ["Fe", "2g", 0, 0, 0.2915], ["Pt", "1c", 0.5, 0.5, 0], ["Pt", "2h", 0.5, 0.5, 0.194], ["Pt", "2h", 0.5, 0.5, 0.3849], ["Au", "1b", 0, 0, 0.5]], "relaxed_in": "r²SCAN", "starting_structure": "a calculated one from the Alexandria database"}, "values": {"anisotropy_constant_MJ_per_m3": 7.02, "anisotropy_energy_meV_per_magnetic_atom": 1.6, "easy_axis": "c", "direction_is_clear_of_the_k_point_error": true, "anisotropy_field_T": 15, "magnetic_hardness_parameter": 2.53, "bound_on_the_energy_product_kJ_per_m3": 274, "spin_magnetisation_T": 1.17, "orbital_moments_μB": {"spins along c": {"Fe1": 0.068, "Fe2": 0.063, "Pt1": 0.08, "Pt2": 0.081, "Pt3": 0.051, "Au": 0.009}, "spins along a": {"Fe1": 0.072, "Fe2": 0.062, "Pt1": 0.089, "Pt2": 0.085, "Pt3": 0.07, "Au": -0.002}}}, "ground_state": {"method": "r²SCAN", "program": "dft", "energy_above_hull_meV_per_atom": 19, "magnetic_order": "ferromagnetic", "kind_of_order_is_decided_in_this_method": false}, "notes_on_the_results": {"notes": ["Spin–orbit coupling is added to the collinear state by second variation. In r²SCAN the spin moments within atomic spheres are Fe1 3.30, Fe2 3.32, Pt1 0.42, Pt2 0.41, Pt3 0.28 μB. The magnetic atoms are taken to be those of Fe1 and Fe2.", "The easy axis is c. Spins at right angles to it, along a, cost 1.58 meV per magnetic atom more, so K = 7.02 MJ/m³, to within about 0.21 from the k-points and how they are summed.", "In meV per magnetic atom, the energy along a less that along c is made of +1.65 from spin–orbit coupling in second variation with smearing, +0.00 from removing the smearing and −0.07 from the dipolar fields between the atoms (without a sample's shape). Half the change in each element's spin–orbit energy is Fe −0.45, Pt +1.84, Au +0.02. That splits what two elements cause together equally between them, and would add up to the first part if second order were exact.", "Orbital moments are means over a site's atoms, projected on orthogonalised (Löwdin) atomic orbitals, in second variation, and positive where parallel to the atom's spin.", "The dipolar part is summed over the spin density of the run without spin–orbit coupling. It leaves out each atom's field on itself, taking an atom to be all the points that lie nearest to it.", "In its projected form, r²SCAN sees the spin density only along the direction that is being tested, so a tilt of the spins away from that direction has no exchange field.", "The finest k-mesh has 2,592 points. The directions' energies are summed on it by tetrahedra, which have no smearing but converge more slowly with the k-mesh. The density, the spin and orbital moments and the elements' shares have a Gaussian smearing of 0.1 eV. The PAW data and the cutoff, of 627 eV, are the defaults of the DFT code.", "The remaining notes are on the crystal's structure and ground state.", "The magnetic order is undecided, since the lowest states are too close to rank with confidence."]}, "run_times": {"this_property": ["r²SCAN single point (10 atoms, 324 k-points, spin-polarised): 65 s on 4 vCPUs (Intel Xeon).", "NumPy and SciPy, dipolar sum over the spin density: 12 s on 4 vCPUs (Intel Xeon).", "r²SCAN single point with force-theorem magnetic anisotropy, continued from the converged state, 2 runs (10 atoms, 324 k-points, spin-polarised): 3.3 min and 9.3 min (2,592-point k-mesh for the non-self-consistent bands) on 4 vCPUs (Intel Xeon).", "Together these used 56 vCPU-minutes."]}}